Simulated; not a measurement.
{"formula": "K3ScSi2O7", "space_group": "P6_3/mmc", "property": "effective masses", "method": {"name": "r²SCAN without spin–orbit coupling or phonons, as the bare bands' conductivity masses, averaged over each edge's carriers at 300 K", "program": "The DFT code and BoltzTraP2 26.3.1", "known_error": "In our tests against HSE06 with spin–orbit coupling, r²SCAN's mean masses were 8% off for the electrons of 12 semiconductors and 13% off for the holes of nine, which were mostly too light."}, "notes": ["A carrier's mass is the harmonic mean over directions.", "The distance to the next band is the least at one k-point, among the states within 0.1 eV of the edge.", "Values are capped at 50 mₑ. A heavier mass is only rough, and the interpolation's noise can make it far too light.", "The remaining notes are on the crystal's structure and ground state.", "The gap in r²SCAN is typically 20 to 30% too narrow, by our tests."], "values": {"electron_mass_mₑ": 0.66, "electron_masses_by_direction_mₑ": {"in the ab plane": 0.7, "along c": 0.59}, "electron_density_of_states_mass_mₑ": 0.65, "effective_density_of_conduction_states_at_300_K_per_cm3": 1.3e+19, "conduction_bottom_at": "Γ", "distance_to_the_next_conduction_band_eV": 0.45, "hole_mass_mₑ": 2.0, "hole_masses_by_direction_mₑ": {"in the ab plane": 1.3, "along c": "over 50"}, "hole_density_of_states_mass_mₑ": 3.6, "effective_density_of_valence_states_at_300_K_per_cm3": 1.7e+20, "valence_top_at": "Γ", "distance_to_the_next_valence_band_eV": 0.0}, "structure": {"cell": {"a": 5.617, "c": 13.713}, "sites": [["K", "2b", 0, 0, 0.25], ["K", "4f", "1/3", "2/3", 0.5914], ["Sc", "2a", 0, 0, 0], ["Si", "4f", "1/3", "2/3", 0.1292], ["O", "2c", "1/3", "2/3", 0.25], ["O", "12k", 0.175, 0.35, 0.0922]], "relaxed_in": "r²SCAN", "starting_structure": "a measured one from the Crystallography Open Database"}, "ground_state": {"method": "r²SCAN", "program": "dft", "energy_above_hull_meV_per_atom": 0, "magnetic_order": "none"}, "notes_on_the_results": {"notes": ["Holes, whose edge lies at Γ: 1.32 mₑ in the ab plane and 440 along c, with a harmonic mean of 1.98. Their density-of-states mass, with all bands and valleys, is 3.60 mₑ. At the edge's own wavevector, the next band lies 0.01 eV lower. Among the states within 0.1 eV of the edge, that vertical distance falls to zero."]}, "run_times": {"this_property": ["r²SCAN single point with band energies, 6 runs (26 atoms, 32 k-points): from 6 s (bands at 20 k-points) to 25 s (bands at 320 k-points) on 16 vCPUs (AMD EPYC), summing to 94 s.", "BoltzTraP2, band interpolation and Boltzmann transport (26 atoms, 10 bands, 173 irreducible k-points): 14 s on 4 vCPUs (AMD EPYC).", "Together these used 26 vCPU-minutes."]}}